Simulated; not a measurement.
{"formula": "NaSr3SbO6", "space_group": "R-3c", "property": "Bader charges", "method": {"name": "r²SCAN, with Bader's analysis of the density", "program": "our DFT code", "known_error": "In our tests on over 100 crystals, our DFT code's and VASP's mean charges of an element differed by 0.01 e in the median, and by about 0.3 e at most, in perchlorates, where our DFT code's match a calculation with all the electrons."}, "notes": ["A Bader charge is not an oxidation state: in a salt it's usually smaller, and in an alloy it also counts how the atoms share the space.", "Our own script averages the atoms' charges, and gives any maximum of the density on a bond between two like atoms of a non-metal or metalloid to those atoms.", "The values leave out spin–orbit coupling.", "The remaining notes are on the crystal's structure and ground state.", "The gap in r²SCAN is typically 20 to 30% too narrow, by our tests."], "structure": {"cell": {"a": 9.777, "c": 11.587}, "sites": [["Na", "6a", 0, 0, 0.25], ["Sr", "18e", 0.3511, 0, 0.25], ["Sb", "6b", 0, 0, 0], ["O", "36f", 0.0249, 0.179, 0.4002]], "relaxed_in": "r²SCAN", "starting_structure": "a calculated one from the Materials Project"}, "values": {"mean_charges_e": {"Na": 0.85, "Sr": 1.6, "Sb": 2.93, "O": -1.43}, "mean_basin_volumes_Å3": {"Na": 8.0, "Sr": 16.8, "Sb": 8.9, "O": 15.4}}, "ground_state": {"method": "r²SCAN", "program": "our DFT code", "energy_above_hull_meV_per_atom": 0, "magnetic_order": "none"}, "run_times": {"this_property": ["Our DFT code, r²SCAN single point with Bader charges (22 atoms, 128 k-points): 32 s on 4 vCPUs (AMD EPYC)."]}}